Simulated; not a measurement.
{"formula": "KCr3S5", "space_group": "C2/m", "property": "altermagnetism and spin splitting", "method": {"name": "r²SCAN", "program": "dft", "known_error": "Its classing of a given order agreed with a second analysis for all 137 antiferromagnets in our tests, so it is as sure as the calculated order and structure."}, "notes": ["These values belong to the calculated collinear order, which may well not be the real one, and another order would have others.", "The remaining notes are on the crystal's structure and ground state.", "r²SCAN can choose the wrong magnetic order, or give one to a crystal that really has none."], "caution": "The crystal's structure or ground state is in some doubt; see the notes after the results.", "values": {"is_altermagnet": false, "largest_spin_moment_within_a_sphere_μB": 2.77}, "structure": {"cell": {"a": 19.297, "b": 3.523, "c": 12.169, "beta": 123.39}, "sites": [["K", "4i", 0.2463, 0, 0.327], ["Cr", "2a", 0, 0, 0], ["Cr", "2c", 0, 0, 0.5], ["Cr", "4i", 0.3368, 0, 0.1119], ["Cr", "4i", 0.4827, 0, 0.7273], ["S", "4i", 0.0737, 0, 0.8909], ["S", "4i", 0.0959, 0, 0.4234], ["S", "4i", 0.2433, 0, 0.8827], ["S", "4i", 0.4176, 0, 0.8455], ["S", "4i", 0.4251, 0, 0.3494]], "relaxed_in": "r²SCAN", "starting_structure": "a calculated one from the Materials Project"}, "ground_state": {"method": "r²SCAN", "program": "dft", "energy_above_hull_meV_per_atom": 0, "magnetic_order": "antiferromagnetic"}, "notes_on_the_results": {"notes": ["In the calculated order, spins are opposed in all of the Cr3–Cr4 pairs at 2.91 Å and in none of the Cr3–Cr3 pairs at 3.42 Å. An element's sites are numbered as they come in the structure. The real crystal's pattern can be another.", "It isn't an altermagnet, since a translation takes one spin's atoms to the other's, which makes the two spins' bands the same at every k-point. None of the orders that were searched is one.", "The remaining notes are on the crystal's structure and ground state.", "In its magnetic order, a distortion shifts atoms by up to 0.04 Å, which is averaged out in the structure that is given.", "Without a U, the gap in r²SCAN of a compound with moments on an open d shell can be several times too narrow."]}}